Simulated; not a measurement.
{"formula": "LaSiAs3", "space_group": "Pna2_1", "property": "electric field gradients and quadrupole couplings", "method": {"name": "r²SCAN", "program": "dft", "known_error": "In our tests on 74 crystals, 83 quadrupole couplings of various elements lay typically 10% from the measured ones, and within 25% four times in five, though small ones can be far off."}, "notes": ["The gradients are for atoms at rest. Vzz is the tensor's principal value of largest size. A coupling is the size of eQVzz/h, for the isotope's tabulated quadrupole moment Q (Stone, IAEA, INDC(NDS)-0833, 2021). A site's number counts its element's sites in the structure's order."], "caution": "The crystal's structure or ground state is in some doubt; see the notes after the results.", "values": {"sites": {"La1": {"Vzz_1e21_V_per_m2": 8.41, "asymmetry": 0.44, "isotope": "139La", "quadrupole_coupling_size_MHz": 41.9, "highest_NQR_line_MHz": 8.8}, "La2": {"Vzz_1e21_V_per_m2": 6.95, "asymmetry": 0.26, "isotope": "139La", "quadrupole_coupling_size_MHz": 34.6, "highest_NQR_line_MHz": 7.37}, "Si1": {"Vzz_1e21_V_per_m2": -2.06, "asymmetry": 0.7}, "Si2": {"Vzz_1e21_V_per_m2": -2.15, "asymmetry": 0.69}, "As1": {"Vzz_1e21_V_per_m2": 17.7, "asymmetry": 0.31, "Vzz_axis": "at 16° to its shortest bond (to Si)", "isotope": "75As", "quadrupole_coupling_size_MHz": 133, "highest_NQR_line_MHz": 67.6}, "As2": {"Vzz_1e21_V_per_m2": -11.3, "asymmetry": 0.28, "Vzz_axis": "at 61° to its shortest bond (to Si)", "isotope": "75As", "quadrupole_coupling_size_MHz": 84.6, "highest_NQR_line_MHz": 42.9}, "As3": {"Vzz_1e21_V_per_m2": 17.9, "asymmetry": 0.12, "Vzz_axis": "at 12° to its shortest bond (to Si)", "isotope": "75As", "quadrupole_coupling_size_MHz": 134, "highest_NQR_line_MHz": 67.4}, "As4": {"Vzz_1e21_V_per_m2": -13.1, "asymmetry": 0.18, "Vzz_axis": "at 63° to its shortest bond (to Si)", "isotope": "75As", "quadrupole_coupling_size_MHz": 98.3, "highest_NQR_line_MHz": 49.4}, "As5": {"Vzz_1e21_V_per_m2": -31.7, "asymmetry": 0.38, "Vzz_axis": "at 88° to its shortest bond (to As)", "isotope": "75As", "quadrupole_coupling_size_MHz": 238, "highest_NQR_line_MHz": 122}, "As6": {"Vzz_1e21_V_per_m2": -31.8, "asymmetry": 0.38, "Vzz_axis": "at 88° to its shortest bond (to As)", "isotope": "75As", "quadrupole_coupling_size_MHz": 239, "highest_NQR_line_MHz": 122}}}, "structure": {"cell": {"a": 6.126, "b": 26.546, "c": 5.998}, "sites": [["La", "4a", 0.0185, 0.091, 0.0006], ["La", "4a", 0.0192, 0.4026, 0.5], ["Si", "4a", 0.0642, 0.7942, 0.0808], ["Si", "4a", 0.1101, 0.2916, 0.0789], ["As", "4a", 0.0128, 0.3736, 0.998], ["As", "4a", 0.0234, 0.7888, 0.4718], ["As", "4a", 0.0227, 0.1233, 0.4979], ["As", "4a", 0.0714, 0.2851, 0.4704], ["As", "4a", 0.1993, 0.5021, 0.2139], ["As", "4a", 0.2011, 0.5021, 0.7936]], "relaxed_in": "r²SCAN", "starting_structure": "a calculated one from the Materials Project"}, "ground_state": {"method": "r²SCAN", "program": "dft", "energy_above_hull_meV_per_atom": 5, "magnetic_order": "none"}, "notes_on_the_results": {"notes": ["By Löwdin's projections, As3's p orbital along the axis of Vzz holds 1.08 electrons, and the two across it 1.39 each on average; As5's p orbital along the axis of Vzz holds 1.46 electrons, and the two across it 1.00 each on average; As6's p orbital along the axis of Vzz holds 1.46 electrons, and the two across it 1.00 each on average. These counts move charge from anions to cations, so they compare only between sites with like neighbours, and to about 0.03 electron. In our tests such counts followed large changes of a gradient, but not always those of about 10%.", "The remaining notes are on the crystal's structure and ground state.", "Learned potentials relaxed some other structures of this formula and put them higher, and DFT didn't calculate them, so one may still be lower.", "In r²SCAN, a gap as narrow as this crystal's is often half the real one, or less."]}, "run_times": {"this_property": ["r²SCAN single point with electric field gradients (40 atoms, 40 k-points): 53 s on 16 vCPUs (AMD EPYC).", "r²SCAN single point (40 atoms, 40 k-points): 78 s on 16 vCPUs (AMD EPYC).", "Together these used 35 vCPU-minutes."]}}